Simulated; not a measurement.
{"formula": "CaAuSi", "space_group": "P6_3/mmc", "property": "Mössbauer parameters", "of": {"nucleus": "197Au"}, "method": {"name": "r²SCAN", "program": "dft", "known_error": "Those of linear gold(I) were 11 to 38% too small, and those of square-planar gold(III) up to 1.9 mm/s off, most of all where the measured one is near zero. These runs use the DFT code's usual PAW data, as the ground state did."}, "notes": ["The hyperfine field rests on the calculated magnetic order, leaves out its orbital and dipolar parts, which can be as large, and isn't given as a value. It has hardly been tested at this nucleus, and may be several times off.", "Spin–orbit coupling is left out, which can move the gradients at and beside Au. In our tests it moved some heavy elements' by next to nothing, and Bi's in Bi₂Se₃ by over half.", "The gradients are those of the magnetic state, whose order, uneven filling of the orbitals or slight distortion can give a site a gradient or an asymmetry that the structure's symmetry forbids.", "The line was fitted to shifts from −1.47 to +2.45 mm/s, so one outside that range may be further off."], "caution": "The crystal's structure or ground state is in some doubt; see the notes after the results.", "values": {"sites": {"Au": {"isomer_shift_mm_per_s": null, "quadrupole_splitting_mm_per_s": 3.63, "Vzz_1e21_V_per_m2": 34.2, "asymmetry": 0, "Vzz_axis": "along c", "contact_hyperfine_field_T": null}}}, "structure": {"cell": {"a": 4.235, "c": 8.466}, "sites": [["Ca", "2a", 0, 0, 0], ["Au", "2c", "1/3", "2/3", 0.25], ["Si", "2d", "1/3", "2/3", 0.75]], "relaxed_in": "r²SCAN", "starting_structure": "a calculated one from the Alexandria database"}, "ground_state": {"method": "r²SCAN", "program": "dft", "energy_above_hull_meV_per_atom": 39, "magnetic_order": "ferromagnetic"}, "notes_on_the_results": {"notes": ["The parameters are for atoms at rest. Velocities are for the γ ray of 77.3 keV. The splitting has the sign of eQVzz, for the ground level's tabulated quadrupole moment Q of +547 mb (Stone, IAEA, INDC(NDS)-0833, 2021).", "At Au the isomer shift comes out as +5.10 mm/s.", "At Au the calculation gives a contact hyperfine field of −6.6 T, counted as positive along the crystal's net spin moment.", "By Löwdin's projections in the DFT code, Au's d orbitals hold 9.56 electrons, and dxy + dx²−y² − (dxz + dyz)/2 − dz² is −0.10, with z along the axis of Vzz. These counts move charge from anions to cations, so they compare only between sites with like neighbours, and to about 0.03 electron. A positive imbalance makes Vzz more positive, but uneven p orbitals, which aren't counted, often outweigh it.", "The isomer shift is against a source in Pt, from the density at the nucleus by a straight line that is fitted to the measured shifts of 12 sites. It misses those by nearly a fifth of their range, so the shift isn't given as a value.", "The remaining notes are on the crystal's structure and ground state.", "The crystal lies 39 meV per atom above another structure of this formula, one from OQMD in space group Imm2.", "DFT often gives a metal weak moments that the real one lacks, so this one's may not be real."]}, "run_times": {"this_property": ["r²SCAN single point with electric field gradients, 3 runs (6 atoms, 3,610 k-points, spin-polarised): 54 s to 3.2 min each on 4 vCPUs (Intel Xeon), summing to 5.7 min.", "r²SCAN search for the lowest filling of the orbitals with electric field gradients (6 atoms, 3,610 k-points, spin-polarised): 5.8 min on 4 vCPUs (Intel Xeon).", "r²SCAN single point with electric field gradients on a coarser k-mesh as a check (6 atoms, 1,800 k-points, spin-polarised): 3.1 min on 4 vCPUs (Intel Xeon).", "r²SCAN single point (6 atoms, 864 k-points, spin-polarised): 58 s on 4 vCPUs (Intel Xeon).", "Together these used 62 vCPU-minutes."]}}